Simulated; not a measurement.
{"material": "amorphous Si₀.₉Al₀.₁O₁.₄₂N₀.₃₅ on 4H-SiC", "family": "amorphous insulators on GaN and silicon carbide", "design": {"channel": "4H-SiC", "host": "Si", "guest": "Al", "share": 0.1, "nitrogen": 0.2}, "what": "one cell of amorphous Si₀.₉Al₀.₁O₁.₄₂N₀.₃₅", "formula": "Al4N16O60Si39", "method": "Quenched from the melt with the learned potential PET-MAD, which also gave the vibrations, and relaxed with its cell in r²SCAN (our DFT code). The gap with vibrations is from one snapshot, so its difference from the gap at rest is noisy. A gap is at Γ. It passes over one filled level for every 20 anions, and up to as many empty ones that are spread over fewer than ten atoms. The optical permittivity is from r²SCAN in VASP.", "check_against_measurements": {"summary": "Barriers for holes were compared with 18 photoemission values from three groups, mostly of simple oxides on GaN. A change of insulator within one group's values was 0.63 eV off, against 1.03 eV for predicting no change, but among the metal oxides alone it was hardly better than predicting no change. Barriers for electrons failed the same check (1.6 eV off, no better than no change), and oxynitrides, the interface's own dipole and the other properties are unchecked.", "properties": {"barrier for holes": {"bar": "missed, with an error in a change of 0.63 eV, where 0.5 was allowed and predicting no change gives 1.03", "least_change_taken_as_resolved": "0.65 eV"}}, "failed": {"barrier for electrons": "an error in a change of 1.63 eV, against a bar of 0.50 and 1.60 for predicting no change"}}, "known_limit": "Against 12 measured cases on GaN and SiC, ten of this method's conduction edges were within about 0.8 eV, as often high as low. MgO's was about 3 eV too low, and that of an oxide of Al and Ti 1.5 eV too high. So a change in the barrier for electrons between insulators was no better than predicting none.", "caveats": ["By our own rule, a cell is partly crystallised if its cations' strongest Bragg peak is over half a perfect crystal's. Glassy ones have 0.15 to 0.4 of it, and some lie between.", "The hybrid's gaps of these glasses can miss those of real films by about 2 eV either way. Silica's is 9.9 eV against a measured 8.9 (Afanas'ev and Stesmans, 2000), and MgO's barriers on GaN are 2.3 eV for holes and 0.1 for electrons, against a measured 1.2 and 2.8 (Supardan and colleagues, 2019)."], "quench_ps": 13.8, "partly_crystallised": false, "density_g_cm3": 2.264, "optical_permittivity_zz": 2.398, "gap_ev": {"r2scan": 4.97, "hse06": 5.903, "dielectric_dependent_pbe0": 8.225, "dielectric_dependent_pbe0_with_vibrations": 7.819}, "cations": {"Al": {"anions_around": 3.75, "median_bond_angstrom": 1.744}, "Si": {"anions_around": 4.0, "median_bond_angstrom": 1.636}}, "largest_force_left_ev_angstrom": 0.019, "structure_from_learned_potential": {"lattice_angstrom": [[12.048, 0.0, 0.0], [0.0, 12.048, 0.0], [0.0, 0.0, 12.048]], "sites_fractional": [["N", 0.5313, 0.2304, 0.0066], ["O", 0.2761, 0.1675, 0.7446], ["N", 0.5728, 0.9673, 0.6419], ["O", 0.0493, 0.5094, 0.2107], ["N", 0.5532, 0.6237, 0.1913], ["O", 0.4413, 0.3344, 0.415], ["O", 0.9317, 0.5062, 0.6191], ["Si", 0.0449, 0.4891, 0.683], ["O", 0.4083, 0.8362, 0.9708], ["O", 0.3223, 0.9493, 0.7625], ["O", 0.5755, 0.4458, 0.0732], ["N", 0.8275, 0.6894, 0.7054], ["O", 0.6701, 0.1789, 0.6187], ["N", 0.3984, 0.6317, 0.053], ["Si", 0.8693, 0.6477, 0.0099], ["O", 0.1116, 0.4243, 0.9937], ["Si", 0.474, 0.7288, 0.1399], ["Si", 0.3673, 0.7116, 0.9452], ["O", 0.9833, 0.8375, 0.801], ["O", 0.1253, 0.707, 0.2531], ["N", 0.2912, 0.2175, 0.0177], ["Si", 0.3824, 0.2473, 0.5239], ["Si", 0.4158, 0.4719, 0.383], ["Si", 0.1085, 0.3553, 0.8832], ["Si", 0.9795, 0.958, 0.2589], ["O", 0.9015, 0.8929, 0.1634], ["Si", 0.6046, 0.3151, 0.0961], ["O", 0.9328, 0.9153, 0.5906], ["O", 0.8108, 0.7218, 0.4752], ["Si", 0.3919, 0.1244, 0.3324], ["Si", 0.8049, 0.2156, 0.9946], ["Si", 0.7961, 0.6671, 0.3467], ["O", 0.5777, 0.3075, 0.23], ["O", 0.1257, 0.0151, 0.7018], ["Si", 0.8065, 0.4605, 0.6389], ["O", 0.3676, 0.2027, 0.2278], ["Al", 0.8243, 0.0731, 0.3389], ["O", 0.1276, 0.4459, 0.5867], ["O", 0.0925, 0.2245, 0.9034], ["N", 0.7305, 0.7602, 0.259], ["Si", 0.8584, 0.787, 0.7966], ["O", 0.5236, 0.15, 0.3688], ["Si", 0.655, 0.4889, 0.4519], ["N", 0.6539, 0.3425, 0.444], ["O", 0.7577, 0.6242, 0.0823], ["Al", 0.0823, 0.3954, 0.1369], ["O", 0.1998, 0.3738, 0.7869], ["O", 0.105, 0.1173, 0.095], ["N", 0.7106, 0.5404, 0.5722], ["Si", 0.5873, 0.1266, 0.9242], ["Si", 0.2611, 0.4609, 0.5734], ["O", 0.414, 0.8032, 0.632], ["Si", 0.3023, 0.2851, 0.1429], ["Al", 0.9269, 0.8334, 0.4779], ["O", 0.0997, 0.5944, 0.7475], ["O", 0.4844, 0.8568, 0.4375], ["N", 0.3085, 0.7095, 0.8219], ["O", 0.5742, 0.8362, 0.8367], ["Si", 0.3191, 0.8243, 0.7212], ["O", 0.9803, 0.2962, 0.147], ["O", 0.4063, 0.483, 0.2512], ["Si", 0.3114, 0.2996, 0.7516], ["Si", 0.5643, 0.1086, 0.6632], ["O", 0.3745, 0.9959, 0.3108], ["O", 0.0588, 0.7796, 0.4503], ["O", 0.8146, 0.3353, 0.5891], ["O", 0.386, 0.3817, 0.078], ["Si", 0.5232, 0.8522, 0.5669], ["Si", 0.6673, 0.697, 0.1466], ["O", 0.7694, 0.8941, 0.7754], ["O", 0.8644, 0.3097, 0.919], ["O", 0.2007, 0.0396, 0.9098], ["O", 0.302, 0.4942, 0.4487], ["O", 0.7875, 0.1669, 0.437], ["Si", 0.544, 0.8732, 0.9635], ["O", 0.972, 0.6747, 0.091], ["Si", 0.7346, 0.2501, 0.5238], ["O", 0.0023, 0.4104, 0.7975], ["Si", 0.7928, 0.8883, 0.25], ["O", 0.5467, 0.1249, 0.7956], ["O", 0.7199, 0.1438, 0.9203], ["Si", 0.4063, 0.2903, 0.9636], ["O", 0.2017, 0.7755, 0.6686], ["O", 0.7338, 0.2848, 0.0864], ["O", 0.5567, 0.0051, 0.9773], ["Si", 0.7425, 0.6826, 0.6012], ["O", 0.7841, 0.4485, 0.771], ["Si", 0.3845, 0.8666, 0.3447], ["O", 0.4636, 0.1703, 0.5951], ["N", 0.6331, 0.7738, 0.6153], ["Si", 0.8746, 0.429, 0.8656], ["N", 0.9551, 0.0963, 0.2594], ["Si", 0.2281, 0.0471, 0.7782], ["O", 0.1044, 0.9172, 0.2817], ["O", 0.2002, 0.3402, 0.2005], ["N", 0.5866, 0.7938, 0.0732], ["N", 0.3237, 0.3393, 0.6102], ["O", 0.8929, 0.1313, 0.0451], ["O", 0.2678, 0.8179, 0.3885], ["O", 0.2924, 0.5661, 0.6518], ["Si", 0.5632, 0.278, 0.3569], ["Si", 0.9842, 0.1645, 0.1413], ["Si", 0.1732, 0.1475, 0.9842], ["Si", 0.1392, 0.8024, 0.3473], ["O", 0.7225, 0.0027, 0.2527], ["Al", 0.0261, 0.9163, 0.6926], ["O", 0.5253, 0.5288, 0.4349], ["N", 0.8808, 0.9204, 0.3632], ["Si", 0.4727, 0.515, 0.1317], ["O", 0.8924, 0.5299, 0.947], ["O", 0.8393, 0.7447, 0.9251], ["O", 0.3172, 0.1665, 0.4388], ["Si", 0.2182, 0.6508, 0.7244], ["Si", 0.0184, 0.6352, 0.2122], ["O", 0.7281, 0.551, 0.3551], ["N", 0.4116, 0.3317, 0.8358], ["Si", 0.6482, 0.871, 0.7252], ["O", 0.9205, 0.6521, 0.3052], ["O", 0.4088, 0.8022, 0.229]]}, "structure_after_r2scan": {"lattice_angstrom": [[12.394, -0.145, -0.011], [-0.145, 11.867, 0.098], [-0.011, 0.098, 11.909]], "sites_fractional": [["N", 0.5287, 0.2298, 0.0068], ["O", 0.2779, 0.1675, 0.7512], ["N", 0.5741, 0.9681, 0.641], ["O", 0.0558, 0.5149, 0.2094], ["N", 0.5567, 0.6179, 0.1944], ["O", 0.4415, 0.3317, 0.4189], ["O", 0.9351, 0.5089, 0.613], ["Si", 0.0459, 0.4893, 0.6753], ["O", 0.4138, 0.8325, 0.9649], ["O", 0.3199, 0.9501, 0.7642], ["O", 0.5734, 0.446, 0.0686], ["N", 0.8272, 0.6931, 0.7012], ["O", 0.6714, 0.1798, 0.6198], ["N", 0.4022, 0.6276, 0.0578], ["Si", 0.8629, 0.6456, 0.0075], ["O", 0.1159, 0.4312, 0.9893], ["Si", 0.4789, 0.7238, 0.1448], ["Si", 0.367, 0.7062, 0.9479], ["O", 0.9771, 0.8437, 0.8013], ["O", 0.1131, 0.7197, 0.2493], ["N", 0.2889, 0.2172, 0.0202], ["Si", 0.3821, 0.2448, 0.5284], ["Si", 0.4188, 0.4712, 0.3863], ["Si", 0.1107, 0.3577, 0.8807], ["Si", 0.9837, 0.9649, 0.2645], ["O", 0.915, 0.8967, 0.1633], ["Si", 0.6029, 0.3154, 0.0952], ["O", 0.9347, 0.9252, 0.587], ["O", 0.8093, 0.723, 0.4727], ["Si", 0.388, 0.1205, 0.3358], ["Si", 0.8011, 0.2163, 0.9993], ["Si", 0.7978, 0.6653, 0.3444], ["O", 0.5741, 0.3068, 0.2301], ["O", 0.1276, 0.0168, 0.7034], ["Si", 0.8117, 0.4608, 0.632], ["O", 0.3615, 0.2045, 0.2337], ["Al", 0.8269, 0.0729, 0.337], ["O", 0.1283, 0.445, 0.5813], ["O", 0.0944, 0.2249, 0.9039], ["N", 0.7398, 0.7579, 0.2505], ["Si", 0.8552, 0.7912, 0.7943], ["O", 0.5172, 0.1451, 0.3694], ["Si", 0.6533, 0.488, 0.4522], ["N", 0.6495, 0.3404, 0.4442], ["O", 0.7514, 0.6174, 0.0756], ["Al", 0.0882, 0.4018, 0.1344], ["O", 0.2012, 0.3756, 0.7854], ["O", 0.0987, 0.1177, 0.0958], ["N", 0.7127, 0.5391, 0.5717], ["Si", 0.5862, 0.1274, 0.9267], ["Si", 0.2597, 0.4592, 0.5713], ["O", 0.4198, 0.8015, 0.6434], ["Si", 0.3004, 0.2867, 0.1451], ["Al", 0.9269, 0.8335, 0.4806], ["O", 0.1007, 0.5948, 0.7414], ["O", 0.4753, 0.8528, 0.4414], ["N", 0.3041, 0.7064, 0.8255], ["O", 0.5824, 0.8352, 0.838], ["Si", 0.3209, 0.8234, 0.7241], ["O", 0.9854, 0.3028, 0.1403], ["O", 0.4088, 0.4786, 0.2535], ["Si", 0.3101, 0.3022, 0.7544], ["Si", 0.5654, 0.1101, 0.6639], ["O", 0.3691, 0.9911, 0.3091], ["O", 0.0552, 0.7794, 0.4545], ["O", 0.8175, 0.3365, 0.5775], ["O", 0.3881, 0.3813, 0.0797], ["Si", 0.5224, 0.8499, 0.5695], ["Si", 0.6679, 0.692, 0.144], ["O", 0.77, 0.8983, 0.7692], ["O", 0.8662, 0.3076, 0.9207], ["O", 0.197, 0.0364, 0.9146], ["O", 0.3063, 0.4948, 0.4473], ["O", 0.7794, 0.1642, 0.4322], ["Si", 0.5459, 0.8705, 0.9629], ["O", 0.9609, 0.674, 0.092], ["Si", 0.7332, 0.2495, 0.5199], ["O", 0.0052, 0.4088, 0.7943], ["Si", 0.8033, 0.8881, 0.2429], ["O", 0.5481, 0.1271, 0.7968], ["O", 0.7159, 0.1441, 0.9255], ["Si", 0.4058, 0.2892, 0.9654], ["O", 0.2104, 0.7746, 0.6628], ["O", 0.7294, 0.2883, 0.0866], ["O", 0.5548, 0.0038, 0.9802], ["Si", 0.7407, 0.6841, 0.5993], ["O", 0.793, 0.4428, 0.7655], ["Si", 0.3794, 0.8601, 0.3459], ["O", 0.467, 0.1737, 0.5988], ["N", 0.6331, 0.7736, 0.6129], ["Si", 0.8803, 0.4268, 0.8619], ["N", 0.958, 0.104, 0.2652], ["Si", 0.2276, 0.0451, 0.7824], ["O", 0.1053, 0.9294, 0.294], ["O", 0.2015, 0.3443, 0.1983], ["N", 0.5869, 0.7911, 0.0742], ["N", 0.3208, 0.3374, 0.6101], ["O", 0.8862, 0.1335, 0.0536], ["O", 0.2628, 0.8115, 0.3868], ["O", 0.2912, 0.5636, 0.6521], ["Si", 0.5589, 0.2751, 0.3585], ["Si", 0.9835, 0.1692, 0.1419], ["Si", 0.1715, 0.1467, 0.9868], ["Si", 0.1345, 0.8067, 0.351], ["O", 0.7341, 0.002, 0.2425], ["Al", 0.0205, 0.9275, 0.6941], ["O", 0.5271, 0.528, 0.4385], ["N", 0.8824, 0.9204, 0.3624], ["Si", 0.4737, 0.5099, 0.132], ["O", 0.8941, 0.5313, 0.9415], ["O", 0.8339, 0.7468, 0.9239], ["O", 0.3193, 0.1577, 0.4465], ["Si", 0.2194, 0.6491, 0.7224], ["Si", 0.0131, 0.6374, 0.2125], ["O", 0.7245, 0.5505, 0.3526], ["N", 0.4086, 0.3381, 0.8377], ["Si", 0.6504, 0.872, 0.7232], ["O", 0.9192, 0.6434, 0.3088], ["O", 0.4112, 0.7945, 0.2328]]}, "run_times": ["r²SCAN and HSE06 on the channel's crystal in our DFT code (8 atoms): 8 s on 16 vCPUs (Intel Xeon).", "melt, quench and vibrations of the glass with PET-MAD, 6 runs (119 atoms): 1,418 to 2,712 s each on 4 vCPUs (AMD EPYC, Intel Xeon).", "r²SCAN relaxation of the glass in our DFT code, 6 runs (119 atoms): 96 to 355 s each on 16 vCPUs (AMD EPYC, Intel Xeon).", "levels of the glass in our DFT code, once with HSE06 and twice with dielectric-dependent PBE0, 6 runs (119 atoms): 161 to 348 s each on 16 vCPUs (AMD EPYC, Intel Xeon).", "melt and quench of the insulator on the channel with PET-MAD, 10 runs (290 atoms): 1,422 to 2,674 s each on 16 vCPUs (AMD EPYC).", "r²SCAN relaxation of the stack in our DFT code, 10 runs (386 atoms): 155 to 430 s each on 16 vCPUs (Intel Xeon)."]}